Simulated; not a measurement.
{"what": "Modifying a surface, as before an etch: N replaced by 3 Cl, on bare β-Si₃N₄(10-10)", "coverage": "4 exchanges in the cell, which is 3.0 per nm², or 2/3 for each (1×1) cell of the unreconstructed face", "series": "The coverage changes, through 1, 2, 3, 4 and 6 in the cell.", "method": "Plane-wave PAW DFT in our DFT code, with a smooth cutoff centred on 570 eV, a Γ-centred 2×2 mesh, a dipole correction, and Gaussian smearing of 0.02 eV, extrapolated to zero. Slabs and gases were relaxed in r²SCAN+rVV10. RPBE, rev-vdW-DF2 and HSE06 are single points on the r²SCAN+rVV10 structures and lattice, and of those only rev-vdW-DF2 has dispersion. The cell keeps the untreated lattice, so a modified layer can be strained. Energies have no zero-point, thermal or spin–orbit terms, and none is a barrier. Each slab's energy had a search for lower electronic states, spin-polarised ones included (a lighter one in HSE06). Each gas is the lowest of a few shapes, in each functional's own lowest spin, which needn't be the measured ground state.", "starting_surface": "H₁₂N₄₈Si₃₆, over 132.4 Å². The slab was cut from the bulk crystal, with six planes of Si. Its lowest layers are held at the bulk's places, and their cut bonds are capped with H. Its top was annealed with the learned potential PET-MAD-S 1.6, and r²SCAN+rVV10 then chose among several forms. This is the cleaved face, on which half of the threefold Si atoms have sunk towards a fourth N. It has states in the gap.", "search": "Basin hopping with short anneals, on the learned potentials PET-MAD-XS and PET-MAD-S (1.6), which have no spin, tried 12,504 structures, with the added atoms on the surface, in its bonds and beneath it. From the lowest, 200 more were tried on another learned potential. The lowest structures at a neighbouring coverage (after a further search) and with other added elements were also tried here, first on a learned potential. The surface's own atoms could move, but none was added or lost beyond the exchange, which fixes only the net composition. A structure didn't count if a molecule had come off, if two like added atoms had bonded, if one lay among the held atoms, or if it stood over 6 Å above the starting top. DFT calculated 20 of them and relaxed 3, with PET-MAD-S choosing the optimiser's steps. The lowest in this cell needn't be the real surface's form, nor one that it can reach.", "known_errors": "This surface's values haven't been checked against measurements. On elemental metals, r²SCAN+rVV10 overbound 14 measured adatoms by a mean 12% of their bonds (0.41 eV), and RPBE erred by 5%. Against nine measured enthalpies of reactions among main-group gases, the bare electronic energies were off by a mean 2% (0.16 eV) in r²SCAN+rVV10, 8% in RPBE, 5% in rev-vdW-DF2 and 2% in HSE06. Against four of tungsten's fluorides, which also lack spin–orbit coupling, r²SCAN+rVV10 overbound by a mean 7% (0.9 eV). Removal energies haven't been checked against measurements, and aren't etch rates. They can jump by several eV between coverages, with how well the hole heals. Of about 1,600 whose remaining atoms another calculation also reached, a fifth were over 10% lower with the rest in its lowest known form. RPBE's removal energies can be far below the others'. In one test each on Si, TiN and HfO₂, relaxing the slabs in RPBE at its own volume raised them by 1, 5 and 19% (up to 0.65 eV), which closed under a fifth of that difference. A second search, twice as hard and from another seed, ended over 0.05 eV a cell above or below the first in 3 of 78 plain overlayers, and in 33 of 76 rebuilt layers. Those 33 differed by a median 3% of the mean reaction energy (0.04 eV), and four by over 10%. On the same structures and one k-point, VASP differed from our DFT code by a mean 0.7% in both 173 reaction energies (0.01 eV) and 100 removal energies (0.03 eV). Lower structures can still have been missed. A rebuilt layer's shift of levels depends on the structure that its search ended in, which all the methods share. In 76 such layers a second search moved it by a mean 22% (0.24 eV) in r²SCAN+rVV10, and by up to 2 eV, with a change of sign. It moved 78 plain overlayers' shifts by a mean 4%, and seven of those by 0.05 to 0.5 eV.", "lowest_structure_in_r²SCAN+rVV10": "Back bonds broken in the cell, besides those of the atoms that were exchanged: 17. Added atoms that lie beneath a neighbour: 3. Atoms other than H, N, O, S and halogens that lie over 1.2 Å from the starting places that they best match: 12 Si (up to 5.0 Å; 10 lifted by over 1.5 Å, and at most 3.7). With so many moved, another matching of the atoms could give far fewer broken and new bonds. New bonds among the surface's own atoms: 20 Si–N.", "reaction_energies_eV (negative is downhill)": [{"reaction": "N(surface) + 3 HCl(g) → 3 Cl(surface) + NH₃(g)", "mean_from_the_starting_surface": {"r²SCAN+rVV10": -3.98, "RPBE": -3.88, "rev-vdW-DF2": -3.8, "HSE06": -3.98}, "methods_on_its_sign": "they agree", "mean_from_3_to_4_in_the_cell": {"r²SCAN+rVV10": -0.12, "RPBE": -3.0, "rev-vdW-DF2": -0.38, "HSE06": -1.34}}, {"reaction": "N(surface) + 3/2 Cl₂(g) → 3 Cl(surface) + 1/2 N₂(g)", "mean_from_the_starting_surface": {"r²SCAN+rVV10": -5.87, "RPBE": -5.79, "rev-vdW-DF2": -5.54, "HSE06": -5.81}, "methods_on_its_sign": "they agree"}], "taking_off_an_atom": {"about": "The energy to take one atom of the surface into the gas, alone or with ligands from within 5 Å. PET-MAD-S ranked up to 12 unlike atoms that have enough within that reach, mostly with only their own and the nearest others, and DFT relaxed what the easiest of those left behind. That had no further search, so each value is an upper bound on its reaction's energy in this cell. A lone atom was taken from a modified site. Bonds and moves are net changes, since a like atom can drop into the hole. Only these products were tried.", "from_this_surface": [{"leaves_as": "SiCl₄(g)", "its_unpaired_electrons_in_r²SCAN+rVV10": 0, "energy_eV": {"r²SCAN+rVV10": 5.68, "RPBE": 3.67, "rev-vdW-DF2": 5.35, "HSE06": 4.71}, "methods_on_the_sign": "they agree", "bonds_cut": {"Si–N": 2, "Si–Cl": 2}, "its_ligands": "It had 2 of its 4 ligands, and took 2 from other atoms.", "atoms_tried": 11, "largest_move_of_the_rest_Å": 0.57}]}, "the_modified_layer": {"about": "All in r²SCAN+rVV10, as means over each group. For the surface's own atoms, two numbers are the values before and after the modification. Bonds are judged by distance. A back bond joins two of the starting surface's atoms, other than H and terminal groups, and counts as broken once it's 25% longer or another atom has gone into it. ICOHP (more negative for a stronger covalent bond, and not a bond energy) and the bond order ICOBI come from our DFT code's own, still provisional projection, and compare only between bonds of the same elements. Bader's charges are left out where their basins are in doubt. Löwdin's depend on the projection, and show only trends.", "added_atoms": [{"atoms": "9 Cl, bonded to 1 Si", "height_over_those_Å": 1.55, "Bader_charge_e": -0.78, "Löwdin_charge_e": -0.2, "Cl–Si": {"length_Å": 2.03, "ICOHP_eV": -7.97, "ICOBI": 0.91}}, {"atoms": "3 Cl, bonded to 1 Si, with at least one of those over 0.6 Å above it", "height_over_those_Å": -1.43, "Bader_charge_e": -0.79, "Löwdin_charge_e": -0.22, "Cl–Si": {"length_Å": 2.038, "ICOHP_eV": -7.74, "ICOBI": 0.88}}], "lowest_and_highest_added_atom_over_the_starting_top_Å": [-0.72, 5.14], "mean_distance_to_the_nearest_like_added_atom_Å": {"Cl": 3.45}, "the_surface's_atoms": [{"atoms": "2 Si, bonded to 1 Cl of the added atoms", "rise_Å": 1.28, "Bader_charge_e": [3.12, 3.15], "change_of_Löwdin_charge_e": -0.14, "back_bonds_an_atom": {"before": 3.0, "kept": 2.0, "broken": 0.5, "lost_in_the_exchange": 0.5, "new": {"N": 1.0}}, "kept_back_bonds": {"to": "N", "length_Å": [1.645, 1.761], "ICOHP_eV": [-9.72, -7.81], "ICOBI": [1.023, 0.807]}}, {"atoms": "4 lifted Si, bonded to 1 Cl of the added atoms", "rise_Å": 3.06, "Bader_charge_e": [3.16, 3.14], "change_of_Löwdin_charge_e": -0.09, "back_bonds_an_atom": {"before": 3.8, "kept": 2.0, "broken": 1.0, "lost_in_the_exchange": 0.8, "new": {"N": 1.0}}, "kept_back_bonds": {"to": "N", "length_Å": [1.672, 1.751], "ICOHP_eV": [-9.23, -7.5], "ICOBI": [0.947, 0.767]}}, {"atoms": "3 lifted Si, bonded to 2 Cl of the added atoms", "rise_Å": 2.79, "Bader_charge_e": [3.14, 3.13], "change_of_Löwdin_charge_e": -0.17, "back_bonds_an_atom": {"before": 4.0, "kept": 1.3, "broken": 1.3, "lost_in_the_exchange": 1.3, "new": {"N": 0.7}}, "kept_back_bonds": {"to": "N", "length_Å": [1.696, 1.73], "ICOHP_eV": [-8.68, -7.91], "ICOBI": [0.868, 0.804]}}], "broken_back_bonds_in_the_cell": 17}, "levels_eV": {"about": "The edges are the highest filled and lowest empty levels on the mesh, from the vacuum over the top face. The whole slab's are often states of its untreated back, so the upper half's take only levels with a third or more of their weight above about the starting slab's middle, and can jump by 1 eV or more as a level crosses that share. They are a thin slab's, which may be surface states, and aren't the bulk's ionisation energy or electron affinity.", "edges": {"r²SCAN+rVV10": {"before": {"whole_slab": [-5.14, -3.24], "upper_half": [-5.14, -3.24]}, "after": {"whole_slab": [-6.58, -2.51], "upper_half": [-6.97, -2.51]}}, "HSE06": {"before": {"whole_slab": [-5.7, -2.94], "upper_half": [-5.7, -2.94]}, "after": {"whole_slab": [-7.26, -2.32], "upper_half": [-7.65, -2.32]}}}, "rise_of_the_vacuum_level_over_the_held_atoms'_potential": {"r²SCAN+rVV10": -0.05, "RPBE": 0.0, "rev-vdW-DF2": -0.08, "HSE06": -0.03}}, "other_structures": {"others_that_r²SCAN+rVV10_relaxed_to_within_0.01_to_0.2_eV_a_cell": 0}, "structure": {"about": "Relaxed in r²SCAN+rVV10, in Cartesian Å, and without its 36 deepest atoms.", "cell": [[11.558, 0.0, 0.0], [-1.572, 11.451, 0.0], [0.0, 0.0, 26.0]], "added": ["Cl 1.47 2.24 13.52", "Cl 0.03 5.68 13.50", "Cl 7.80 5.54 13.26", "Cl 5.05 3.30 13.22", "Cl 8.38 1.59 12.58", "Cl 5.54 9.75 11.30", "Cl 8.64 8.61 11.05", "Cl 0.50 0.79 10.71", "Cl 2.22 10.66 10.49", "Cl 8.62 1.34 9.32", "Cl 3.88 7.81 9.25", "Cl 6.59 4.40 7.66"], "others": ["Si -0.18 5.25 11.55", "Si 1.49 2.39 11.50", "Si 4.72 2.77 11.31", "Si 8.09 5.22 11.29", "N 0.67 3.82 11.00", "N 9.74 5.44 10.93", "N 3.09 2.39 10.91", "Si 7.46 2.07 10.83", "N 5.83 1.50 10.73", "N 7.35 3.76 10.72", "N 0.45 6.16 10.20", "N 7.04 6.15 10.20", "N 4.74 3.97 10.00", "Si 6.28 4.65 9.65", "Si 5.11 0.45 9.53", "Si 7.76 7.58 9.51", "Si 0.87 4.57 9.44", "Si 10.38 6.08 9.43", "Si 5.24 9.34 9.34", "Si 3.47 2.95 9.30", "N 6.72 8.71 8.61", "N 4.60 10.81 8.60", "N 9.16 7.01 8.57", "N 2.05 3.61 8.52", "N 4.18 1.53 8.50", "N -0.51 4.84 8.42", "Si 6.75 8.79 6.86", "Si 4.54 10.75 6.86", "Si 8.97 6.91 6.84", "Si 1.78 3.16 6.83", "Si 3.95 1.22 6.83", "Si -0.48 4.92 6.76", "N 2.31 1.55 6.37", "N 5.11 9.16 6.36", "N 2.91 11.07 6.35", "N 7.33 7.24 6.34", "N 0.15 3.37 6.31", "N 9.46 5.32 6.30", "N 7.74 9.99 5.98", "N 7.13 0.46 5.97", "N 0.55 6.16 5.96", "N 9.95 8.10 5.95", "N 2.78 4.30 5.93", "N 4.94 2.37 5.92", "Si 6.14 1.52 5.00", "Si 6.75 11.06 5.00", "Si 3.95 3.42 5.00", "Si 8.94 9.15 5.00", "Si -0.43 7.24 5.00", "Si 1.76 5.33 5.00", "Si 2.61 10.73 4.63", "Si 4.80 8.82 4.63", "Si 2.00 1.19 4.63", "Si 6.99 6.91 4.63", "Si 9.18 5.00 4.63", "Si -0.19 3.10 4.63"]}, "beyond_DFT": {"method": "The RPA is exact exchange and the random-phase approximation's correlation on PBEsol's orbitals, in our DFT code, as single points without spin on the r²SCAN+rVV10 structures, and rSE adds renormalised single excitations. The slabs have one shifted k-point, or 2×2 where that needed a large correction, and 10 Å or more of vacuum, and the response a cutoff of 200 eV, with our DFT code's own corrections for the mesh and that cutoff. A 2×2 mesh moved three such energies by at most 2%, and six with large corrections by 1 to 22% (about 0.02 eV at most). 400 eV moved three on Si(100) by about 1%. These values haven't been checked against measurements.", "k_mesh": "1×1", "reaction": "N(surface) + 3 HCl(g) → 3 Cl(surface) + NH₃(g)", "mean_from_the_starting_surface_eV": {"RPA": -3.74, "RPA+rSE": -3.7}}, "run_times": ["r²SCAN+rVV10 relaxation of the starting surface in our DFT code, with other functionals' single points (96 atoms): 328 s on 16 vCPUs (AMD EPYC).", "r²SCAN+rVV10 relaxations of a gas in our DFT code, with other functionals' single points, 5 runs (2 to 5 atoms): 56 to 291 s each on 8 vCPUs (AMD EPYC).", "relaxations with the treatment undone, on the learned potential PET-MAD-S (1.6): 135 s on 16 vCPUs (Intel Xeon).", "HSE06 single points in our DFT code, from r²SCAN+rVV10's states, 2 runs (96 to 104 atoms): 635 to 848 s each on 32 vCPUs (Intel Xeon).", "basin hopping on the learned potentials PET-MAD-XS and PET-MAD-S (1.6), 4 runs (104 atoms): 1,724 to 3,815 s each on 16 vCPUs (AMD EPYC, Intel Xeon).", "random changes to structures, with no calculation: 8 s on 4 vCPUs (Intel Xeon).", "relaxations with a learned potential, and not DFT, 6 runs (104 atoms): 1 to 26 s each on one shared H100.", "r²SCAN+rVV10 relaxations of a coverage's candidates in our DFT code, with other functionals' single points (104 atoms): 823 s on 16 vCPUs (AMD EPYC).", "r²SCAN+rVV10 relaxations of the surfaces that products leave behind, in our DFT code, with other functionals' single points (99 atoms): 436 s on 16 vCPUs (AMD EPYC).", "the RPA on PBEsol's orbitals, in our DFT code, 3 runs (2 to 104 atoms): 12 to 68 s each on one H100.", "the RPA on PBEsol's orbitals, in our DFT code (4 atoms): 11 s on one H200."]}